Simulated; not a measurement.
{"formula": "V4SiSb2", "space_group": "I4/mcm", "property": "phonon-limited electrical resistivity", "method": {"name": "An attempt at harmonic phonons and their coupling to each spin's electrons by linear response in PBEsol, without spin–orbit coupling", "program": "dft", "known_error": "It leaves out magnons and disorder of the spins, and in our tests it gave 0.24 to 0.79 times the measured resistivities of seven magnets that are ordered at 300 K, and Fe's current a polarisation of 21%, against 77% measured in a film (arXiv:2412.20531)."}, "notes": ["It's in PBEsol since we don't run r²SCAN's linear response on magnets.", "The remaining notes are on the crystal's structure and ground state.", "r²SCAN can give a metal moments that are too large, or that the real one lacks, and can choose the wrong order."], "structure": {"cell": {"a": 10.024, "c": 4.718}, "sites": [["V", "16k", 0.0801, 0.2062, 0], ["Si", "4a", 0, 0, 0.25], ["Sb", "8h", 0.1483, 0.6483, 0]], "relaxed_in": "r²SCAN", "starting_structure": "a calculated one from the Materials Project"}, "values": {"resistivity_300K_microohm_cm": null}, "ground_state": {"method": "r²SCAN", "program": "dft", "energy_above_hull_meV_per_atom": 8, "magnetic_order": "antiferromagnetic"}, "notes_on_the_results": {"notes": ["No value is given. PBEsol loses its moments, so the response would be of another state than the ground state's. Either state may be the real one."]}, "run_times": {"this_property": ["PBEsol single point, 2 runs (14 atoms): 18 s (45 k-points, spin-polarised) and 31 s (375 k-points) on 4 vCPUs (Intel Xeon).", "PBEsol single point (14 atoms, 375 k-points, spin-polarised): 27 s on 16 vCPUs (Intel Xeon).", "PBEsol relaxation (14 atoms, 160 k-points, spin-polarised, 7 steps): 28 s on 16 vCPUs (Intel Xeon).", "Together these used 18 vCPU-minutes."]}}